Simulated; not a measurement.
{"formula": "TiRu7O16", "space_group": "Immm", "property": "dielectric response", "method": {"name": "PBEsol+U (U = 3.5 eV on Ru) perturbation theory, at 0 K", "program": "dft", "known_error": "In our tests of PBEsol on magnetic insulators, nearly all with a U, the electronic permittivity was typically 17% above the measured one (17 crystals, whose mean errors ran from 5 to 40%), and the static one typically 15% off, mostly too high, and at worst by about 43% (19, many measured at room temperature), but no tested crystal had a moment on a 4d or 5d metal."}, "notes": ["HSE06, or a U, can also open a gap in a crystal that is really a metal, and an insulator's response then doesn't apply to it.", "The remaining notes are on the crystal's structure and ground state.", "Without a U, r²SCAN can turn an insulating oxide or halide with moments into a metal.", "r²SCAN can give a metal moments that are too large, or that the real one lacks, and can choose the wrong order."], "caution": "Some of these results are doubtful; see the notes after them.", "values": {"static_permittivity": null, "electronic_permittivity": null, "ionic_permittivity": null, "refractive_index": null, "principal_refractive_indices": null, "birefringence": null, "reflectance_below_the_gap": null, "electronic_polarisability_Å3_per_formula_unit": null, "static_permittivity_tensor": null, "electronic_permittivity_tensor": null, "born_charges_e": null, "infrared_active_frequencies_cm-1": null, "permittivity_that_each_adds": null, "other_optical_frequencies_cm-1": null, "highest_polar_longitudinal_frequency_cm-1": null}, "structure": {"cell": {"a": 6.401, "b": 6.406, "c": 12.325}, "sites": [["Ti", "2a", 0, 0, 0], ["Ru", "2c", 0.5, 0.5, 0], ["Ru", "4i", 0, 0, 0.2483], ["Ru", "4j", 0.5, 0, 0.126], ["Ru", "4j", 0.5, 0, 0.3744], ["O", "4e", 0.3061, 0, 0], ["O", "4f", 0.1958, 0.5, 0], ["O", "8l", 0, 0.1962, 0.374], ["O", "8l", 0, 0.1973, 0.1222], ["O", "8m", 0.3018, 0, 0.2499]], "relaxed_in": "r²SCAN", "starting_structure": "an ordered model of a disordered alloy, made by putting other elements into a structure from the Materials Project or the Crystallography Open Database and relaxing it with the learned potential PET-OMat"}, "ground_state": {"method": "r²SCAN", "program": "dft", "energy_above_hull_meV_per_atom": 22, "magnetic_order": "ferrimagnetic"}, "notes_on_the_results": {"notes": ["No permittivity is given. In r²SCAN the gap is under 0.3 eV, so the crystal was relaxed again in PBEsol+U, with a U of 3.5 eV on Ru. These results are for that crystal, and the structure that is given is the one from which it began. The new cell is 0.1% smaller. In PBEsol+U the crystal has no gap, so it screens a steady field completely.", "The crystal has no gap in r²SCAN, and a separate run found one of 0.76 eV in HSE06.", "The remaining notes are on the crystal's structure and ground state.", "The ground state leaves out spin–orbit coupling, which is strong on Ru, and can change or remove the moments, and with them the order and any gap."]}, "run_times": {"this_property": ["r²SCAN+U single point (24 atoms, 36 k-points, spin-polarised): 16 s on 4 vCPUs (AMD EPYC).", "r²SCAN+U single point (24 atoms, 360 k-points, spin-polarised): 24 s on 16 vCPUs (AMD EPYC).", "r²SCAN+U relaxation (24 atoms, 147 k-points, spin-polarised, 5 steps): 22 s on 16 vCPUs (AMD EPYC).", "PBEsol+U single point, 12 runs (24 atoms, spin-polarised): from 8 s (3×3×3 k-mesh, light settings) to 32 s (36 k-points) on 4 vCPUs (AMD EPYC), summing to 3.3 min.", "PBEsol+U single point (24 atoms, 360 k-points, spin-polarised): 19 s on 16 vCPUs (AMD EPYC).", "PBEsol+U search for the lowest filling of the orbitals, 2 runs (24 atoms, 16 k-points, spin-polarised, light settings): 9 s to 1.9 min each on 4 vCPUs (AMD EPYC).", "PBEsol+U relaxation (24 atoms, 147 k-points, spin-polarised, 5 steps): 18 s on 16 vCPUs (AMD EPYC).", "PBEsol+U single point with band energies, 3 runs (24 atoms, 360 k-points, spin-polarised): from 15 s (bands at 10 k-points) to 54 s (bands at 172 k-points) on 16 vCPUs (AMD EPYC), summing to 84 s.", "Together these used 67 vCPU-minutes."]}}